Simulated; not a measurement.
{"formula": "MgCo2O4", "space_group": "Fd-3m", "property": "quasiparticle band gap", "method": {"name": "G₀W₀ from r²SCAN with the DFT code's correction for the incomplete basis, without phonons or spin–orbit coupling", "program": "The DFT code, with the basis correction from", "known_error": "In our tests on 9 compounds of Fe, Co or Ni, G₀W₀ from r²SCAN with the basis correction and the self-energy's diagonal alone missed 9 measured band gaps by 0.3 eV on average (by 35% in the median) and by 0.4 at worst, and was too wide in 8 and too narrow in 1. Spin–orbit coupling was included in 7 of those tests."}, "notes": ["If the gap lies between d levels of Co, it is among the least sure in GW, and can change by over 0.5 eV with the functional that GW starts from.", "Excitons absorb light below this gap: by some tens of meV in a covalent semiconductor, by up to several tenths of an eV in an oxide, and by 1 to 4 eV where molecular ions or separate groups, such as NO₂⁻ or VO₄³⁻, hold them.", "Coordinates of k are in the reciprocal axes of the conventional cell."], "values": {"band_gap_eV": 2.83, "gap_type": "direct, or nearly so", "valence_top_at": "X", "conduction_bottom_at": "X", "least_direct_gap_eV": 2.83, "numerical_error_eV": 0.25, "quasiparticle_weight_at_valence_top": 0.67, "quasiparticle_weight_at_conduction_bottom": 0.69, "gap_between_the_same_states_in_r²SCAN_eV": 1.77, "gap_between_the_same_states_with_bare_exchange_eV": 16.8}, "structure": {"origin_choice": 2, "cell": {"a": 8.088}, "sites": [["Mg", "8a", 0.125, 0.125, 0.125], ["Co", "16d", 0.5, 0.5, 0.5], ["O", "32e", 0.2637, 0.2637, 0.2637]], "relaxed_in": "r²SCAN+U (U = 2.3 eV on Co)", "starting_structure": "a calculated one from the Materials Project"}, "ground_state": {"method": "r²SCAN+U", "program": "dft", "energy_above_hull_meV_per_atom": 0, "band_gap_eV": 2.83, "magnetic_order": "none"}, "notes_on_the_results": {"notes": ["G₀W₀ starts from r²SCAN without the U, whose gap on this structure is 1.77 eV.", "Other k-points, in another valley or along a flat band, lie so near an edge in energy that whether the gap is direct is too close to tell. Taken at face value, the valence band is 0.03 eV lower at a point near k = (0.86, 0.57, 0) than at X.", "On 64 k-points, with the screening and the empty bands cut off at 100 eV, G₀W₀'s gap is an unconverged 2.89 eV between the final edge states. Extrapolating the mesh, from 16 and 64 points, changes that by 0.00 eV. The DFT code's own correction for the incomplete basis, taken from two further runs on that finer mesh, one without it and one with it and with the program's own choice of bands and screening cutoff, changes it by −0.06 eV. The numerical error is about ±0.25 eV, mostly from the basis. The basis's share of that error isn't measured for this crystal, but is taken as 40% of the correction, and at least 0.25 eV.", "The compact d levels of Co converge very slowly with the basis in GW, so where they form a band edge, the gap rests on the DFT code's correction for that basis, and may be off by a few tenths of an eV. Its accuracy isn't established for Co, where the error may be larger.", "As is usual, this G₀W₀ takes only the self-energy's diagonal, and linearises the quasiparticle equation. The weights Z are from the runs without the basis correction.", "The DFT code gives the quasiparticle levels and their correction for the basis, and our own scripts extrapolate them in k-points and interpolate them onto a denser mesh of k-points."]}, "run_times": {"this_property": ["G₀W₀@r²SCAN quasiparticle energies with their ground state, 2 runs (14 atoms, 368 bands, 100 eV screening cutoff): 11 s (16 k-points) and 37 s (4×4×4 k-mesh) on 4 vCPUs (Intel Xeon).", "r²SCAN+U single point with band energies (14 atoms, 7×7×7 k-mesh, bands at 4 k-points): 8 s on 4 vCPUs (Intel Xeon).", "G₀W₀@r²SCAN quasiparticle energies without the basis correction, with their ground state (14 atoms, 4×4×4 k-mesh, 368 bands, 100 eV screening cutoff): 25 s on 4 vCPUs (Intel Xeon).", "G₀W₀@r²SCAN quasiparticle energies with the basis correction, with their ground state (14 atoms, 4×4×4 k-mesh, 283 bands, 100 eV screening cutoff): 29 s on 4 vCPUs (Intel Xeon).", "Together these used 7.3 vCPU-minutes."]}}